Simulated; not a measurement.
{"series": "Ag adatoms at steps of Cu", "what_changes": "the step", "about": "These values are gathered from the members' own records, and the series may have further members that aren't given here. A pair of members is compared in the methods that have both. The methods disagree on it if two put it in opposite orders, each by more than any stated margin, and it's otherwise too close to tell if one is within that margin. Signs are counted likewise. A percentage is null where the mean size is within the margin. Agreement between methods doesn't show that they're right.", "quantities": [{"quantity": "barrier for hopping along the step's foot, in eV", "methods_and_checks": ["Plane-wave PAW in the DFT code. Sites and paths were searched on a learned potential that was corrected to each member's first method, and were converged in every semilocal one, while any hybrid's values are single points. The steps lie only four to six rows apart, and wider terraces weren't tried. That, the slab's thinness and its k-mesh can each move a small value by a large part of itself. A barrier for hopping is the highest saddle on the lowest route that was found from the adatom's lowest site to a copy of it, less that site's energy. Against 5 measured barriers along steps, r²SCAN+rVV10's median error is 35% (0.27 eV), and against 10 measured Ehrlich–Schwoebel barriers it is 0.15 eV (120% of their mean size), with 0.68 eV the worst. PBEsol's are 39% and 136%, and RPBE's 30% and 98%. Always guessing the median measured value would err by 18% and 0.05 eV (44%), so both miss our marks. It was noticed afterwards that one measured descent probably counts from a trap at the step's brink. Counted so, r²SCAN+rVV10's median error falls to 0.10 eV (85%), which still misses. Real steps have kinks, at which descent can be easier."], "members": [{"member": "a B step (with a triangular microfacet) of Cu(111)", "r²SCAN+rVV10": 0.302, "PBEsol": 0.316, "RPBE": 0.245}, {"member": "a close-packed step of Cu(100)", "r²SCAN+rVV10": 0.256, "PBEsol": 0.264, "RPBE": 0.19}, {"member": "an A step (with a square microfacet) of Cu(111)", "r²SCAN+rVV10": 0.211, "PBEsol": 0.228, "RPBE": 0.168}], "agreement": {"margin": 0.02, "all methods": {"on_each_member's_sign": {"agree": 3, "disagree": 0}, "on_each_pair's_order": {"agree": 3, "disagree": 0}}, "PBEsol against r²SCAN+rVV10": {"on_each_member's_sign": {"agree": 3, "disagree": 0}, "on_each_pair's_order": {"agree": 3, "disagree": 0}, "mean_difference": 0.013, "mean_absolute_difference_as_percent_of_the_mean_size": 5.1, "mean_absolute_difference_in_changes_between_members_as_percent_of_their_mean_size": 9.9}, "RPBE against r²SCAN+rVV10": {"on_each_member's_sign": {"agree": 3, "disagree": 0}, "on_each_pair's_order": {"agree": 3, "disagree": 0}, "mean_difference": -0.0553, "mean_absolute_difference_as_percent_of_the_mean_size": 21.6, "mean_absolute_difference_in_changes_between_members_as_percent_of_their_mean_size": 25.3}}}, {"quantity": "Ehrlich–Schwoebel barrier, by a hop, in eV", "methods_and_checks": ["Plane-wave PAW in the DFT code. Sites and paths were searched on a learned potential that was corrected to each member's first method, and were converged in every semilocal one, while any hybrid's values are single points. The steps lie only four to six rows apart, and wider terraces weren't tried. That, the slab's thinness and its k-mesh can each move a small value by a large part of itself. An Ehrlich–Schwoebel barrier is the descent's saddle less that of the terrace's hop. Against 5 measured barriers along steps, r²SCAN+rVV10's median error is 35% (0.27 eV), and against 10 measured Ehrlich–Schwoebel barriers it is 0.15 eV (120% of their mean size), with 0.68 eV the worst. PBEsol's are 39% and 136%, and RPBE's 30% and 98%. Always guessing the median measured value would err by 18% and 0.05 eV (44%), so both miss our marks. It was noticed afterwards that one measured descent probably counts from a trap at the step's brink. Counted so, r²SCAN+rVV10's median error falls to 0.10 eV (85%), which still misses. Real steps have kinks, at which descent can be easier."], "members": [{"member": "a B step (with a triangular microfacet) of Cu(111)", "r²SCAN+rVV10": 0.416, "PBEsol": 0.395, "RPBE": 0.248}, {"member": "a close-packed step of Cu(100)", "r²SCAN+rVV10": 0.339, "PBEsol": 0.314, "RPBE": 0.205}, {"member": "an A step (with a square microfacet) of Cu(111)", "r²SCAN+rVV10": 0.505, "PBEsol": 0.481, "RPBE": 0.339}], "agreement": {"margin": 0.02, "all methods": {"on_each_member's_sign": {"agree": 3, "disagree": 0}, "on_each_pair's_order": {"agree": 3, "disagree": 0}}, "PBEsol against r²SCAN+rVV10": {"on_each_member's_sign": {"agree": 3, "disagree": 0}, "on_each_pair's_order": {"agree": 3, "disagree": 0}, "mean_difference": -0.0233, "mean_absolute_difference_as_percent_of_the_mean_size": 5.6, "mean_absolute_difference_in_changes_between_members_as_percent_of_their_mean_size": 2.4}, "RPBE against r²SCAN+rVV10": {"on_each_member's_sign": {"agree": 3, "disagree": 0}, "on_each_pair's_order": {"agree": 3, "disagree": 0}, "mean_difference": -0.156, "mean_absolute_difference_as_percent_of_the_mean_size": 37.1, "mean_absolute_difference_in_changes_between_members_as_percent_of_their_mean_size": 20.5}}}, {"quantity": "Ehrlich–Schwoebel barrier, by exchange, in eV", "methods_and_checks": ["Plane-wave PAW in the DFT code. Sites and paths were searched on a learned potential that was corrected to each member's first method, and were converged in every semilocal one, while any hybrid's values are single points. The steps lie only four to six rows apart, and wider terraces weren't tried. That, the slab's thinness and its k-mesh can each move a small value by a large part of itself. An Ehrlich–Schwoebel barrier is the descent's saddle less that of the terrace's hop. Against 5 measured barriers along steps, r²SCAN+rVV10's median error is 35% (0.27 eV), and against 10 measured Ehrlich–Schwoebel barriers it is 0.15 eV (120% of their mean size), with 0.68 eV the worst. PBEsol's are 39% and 136%, and RPBE's 30% and 98%. Always guessing the median measured value would err by 18% and 0.05 eV (44%), so both miss our marks. It was noticed afterwards that one measured descent probably counts from a trap at the step's brink. Counted so, r²SCAN+rVV10's median error falls to 0.10 eV (85%), which still misses. Real steps have kinks, at which descent can be easier."], "members": [{"member": "a B step (with a triangular microfacet) of Cu(111)", "r²SCAN+rVV10": 0.26, "PBEsol": 0.24, "RPBE": 0.299}, {"member": "a close-packed step of Cu(100)", "r²SCAN+rVV10": 0.382, "PBEsol": 0.372, "RPBE": 0.403}, {"member": "an A step (with a square microfacet) of Cu(111)", "r²SCAN+rVV10": 0.501, "PBEsol": 0.485, "RPBE": 0.459}], "agreement": {"margin": 0.02, "all methods": {"on_each_member's_sign": {"agree": 3, "disagree": 0}, "on_each_pair's_order": {"agree": 3, "disagree": 0}}, "PBEsol against r²SCAN+rVV10": {"on_each_member's_sign": {"agree": 3, "disagree": 0}, "on_each_pair's_order": {"agree": 3, "disagree": 0}, "mean_difference": -0.0153, "mean_absolute_difference_as_percent_of_the_mean_size": 4.0, "mean_absolute_difference_in_changes_between_members_as_percent_of_their_mean_size": 4.1}, "RPBE against r²SCAN+rVV10": {"on_each_member's_sign": {"agree": 3, "disagree": 0}, "on_each_pair's_order": {"agree": 3, "disagree": 0}, "mean_difference": 0.006, "mean_absolute_difference_as_percent_of_the_mean_size": 8.9, "mean_absolute_difference_in_changes_between_members_as_percent_of_their_mean_size": 33.6}}}, {"quantity": "energy at the step's foot, from the terrace, in eV", "methods_and_checks": ["Plane-wave PAW in the DFT code. Sites and paths were searched on a learned potential that was corrected to each member's first method, and were converged in every semilocal one, while any hybrid's values are single points. The steps lie only four to six rows apart, and wider terraces weren't tried. That, the slab's thinness and its k-mesh can each move a small value by a large part of itself. It is negative where the step's foot binds the adatom more strongly than the terrace does. It wasn't checked against measurements."], "members": [{"member": "a B step (with a triangular microfacet) of Cu(111)", "r²SCAN+rVV10": -0.568, "PBEsol": -0.569, "RPBE": -0.362}, {"member": "a close-packed step of Cu(100)", "r²SCAN+rVV10": -0.407, "PBEsol": -0.391, "RPBE": -0.249}, {"member": "an A step (with a square microfacet) of Cu(111)", "r²SCAN+rVV10": -0.505, "PBEsol": -0.514, "RPBE": -0.315}], "agreement": {"margin": 0.02, "all methods": {"on_each_member's_sign": {"agree": 3, "disagree": 0}, "on_each_pair's_order": {"agree": 3, "disagree": 0}}, "PBEsol against r²SCAN+rVV10": {"on_each_member's_sign": {"agree": 3, "disagree": 0}, "on_each_pair's_order": {"agree": 3, "disagree": 0}, "mean_difference": 0.002, "mean_absolute_difference_as_percent_of_the_mean_size": 1.8, "mean_absolute_difference_in_changes_between_members_as_percent_of_their_mean_size": 15.5}, "RPBE against r²SCAN+rVV10": {"on_each_member's_sign": {"agree": 3, "disagree": 0}, "on_each_pair's_order": {"agree": 3, "disagree": 0}, "mean_difference": 0.185, "mean_absolute_difference_as_percent_of_the_mean_size": 37.4, "mean_absolute_difference_in_changes_between_members_as_percent_of_their_mean_size": 29.8}}}, {"quantity": "adsorption energy at the step's foot, in eV", "methods_and_checks": ["Plane-wave PAW in the DFT code. Sites and paths were searched on a learned potential that was corrected to each member's first method, and were converged in every semilocal one, while any hybrid's values are single points. The steps lie only four to six rows apart, and wider terraces weren't tried. That, the slab's thinness and its k-mesh can each move a small value by a large part of itself. An adsorption energy is from the clean slab and the free atom, and is negative where the atom binds. Against 26 measured adsorption energies of metal atoms, nearly all on metals, r²SCAN+rVV10's median error is 26% (0.53 eV; always guessing the measured median gives 15%), and it binds too strongly in 21. That misses our mark of 10%."], "members": [{"member": "a B step (with a triangular microfacet) of Cu(111)", "r²SCAN+rVV10": -3.27, "PBEsol": -3.181, "RPBE": -2.186}, {"member": "a close-packed step of Cu(100)", "r²SCAN+rVV10": -3.237, "PBEsol": -3.153, "RPBE": -2.156}, {"member": "an A step (with a square microfacet) of Cu(111)", "r²SCAN+rVV10": -3.227, "PBEsol": -3.136, "RPBE": -2.144}], "agreement": {"margin": 0.02, "all methods": {"on_each_member's_sign": {"agree": 3, "disagree": 0}, "on_each_pair's_order": {"agree": 2, "disagree": 0, "too_close_to_tell": 1}}, "PBEsol against r²SCAN+rVV10": {"on_each_member's_sign": {"agree": 3, "disagree": 0}, "on_each_pair's_order": {"agree": 2, "disagree": 0, "too_close_to_tell": 1}, "mean_difference": 0.088, "mean_absolute_difference_as_percent_of_the_mean_size": 2.7, "mean_absolute_difference_in_changes_between_members_as_percent_of_their_mean_size": 16.3}, "RPBE against r²SCAN+rVV10": {"on_each_member's_sign": {"agree": 3, "disagree": 0}, "on_each_pair's_order": {"agree": 2, "disagree": 0, "too_close_to_tell": 1}, "mean_difference": 1.08, "mean_absolute_difference_as_percent_of_the_mean_size": 33.4, "mean_absolute_difference_in_changes_between_members_as_percent_of_their_mean_size": 7.0}}}]}